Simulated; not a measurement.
{"formula": "Sr3LaBi3", "space_group": "P2_13", "property": "effective masses", "method": {"name": "r²SCAN+rVV10 without spin–orbit coupling or phonons, as the bare bands' conductivity masses, averaged over each edge's carriers at 300 K", "program": "The DFT code and BoltzTraP2 26.3.1", "known_error": "In our tests on two lead chalcogenides, of whose gaps spin–orbit coupling takes much, masses without it were about four times the measured ones or more."}, "notes": ["The distance to the next band is the least at one k-point, among the states within 0.1 eV of the edge.", "Spin–orbit coupling splits a degenerate valence top, and in our tests on nine cubic crystals made the holes' density-of-states mass 1.8 times lighter.", "The remaining notes are on the crystal's structure and ground state.", "The ground state's band edges weren't searched for again with spin–orbit coupling, so its gap with that may be too wide. The ground state's two gaps alone don't show whether spin–orbit coupling has inverted the bands.", "Without spin–orbit coupling, the gap in r²SCAN+rVV10 of a compound of Pb, Bi or Po can be far wider than the real one, as it is in PbTe and Bi₂Te₃.", "With spin–orbit coupling a gap in r²SCAN+rVV10 is usually too narrow, unless the bands are inverted, so it needn't be nearer the real one than the gap without."], "caution": "Some of these results are doubtful; see the notes after them.", "structure": {"cell": {"a": 10.04}, "sites": [["Sr", "4a", 0.0709, 0.0709, 0.0709], ["Sr", "4a", 0.574, 0.574, 0.574], ["Sr", "4a", 0.8174, 0.8174, 0.8174], ["La", "4a", 0.3187, 0.3187, 0.3187], ["Bi", "12b", 0.0054, 0.25, 0.3801]], "relaxed_in": "r²SCAN+rVV10", "starting_structure": "a guess, made by putting other elements into another crystal's structure, and relaxing or resizing it with learned potentials"}, "values": {"electron_mass_mₑ": 1.8, "electron_density_of_states_mass_mₑ": 4.5, "effective_density_of_conduction_states_at_300_K_per_cm3": 2.4e+20, "conduction_bottom_at": "Γ", "distance_to_the_next_conduction_band_eV": 0.0, "hole_mass_mₑ": 0.34, "hole_density_of_states_mass_mₑ": 0.63, "effective_density_of_valence_states_at_300_K_per_cm3": 1.2e+19, "valence_top_at": "Γ", "distance_to_the_next_valence_band_eV": 0.0}, "ground_state": {"method": "r²SCAN+rVV10", "program": "dft", "energy_above_hull_meV_per_atom": 0, "magnetic_order": "none"}, "notes_on_the_results": {"notes": ["Spin–orbit coupling, which is left out, takes much of HSE06's gap, so the real masses may be far from these, and even several times lighter.", "Two bands meet at the conduction bottom, to within 5 meV.", "Three bands meet at the valence top, to within 5 meV.", "Spin–orbit coupling may invert these bands, which would make these masses false."]}, "run_times": {"this_property": ["r²SCAN+rVV10 single point with band energies, 6 runs (28 atoms, 3×3×3 k-mesh): from 19 s (bands at 8 k-points) to 5.5 min (bands at 320 k-points) on 16 vCPUs (AMD EPYC), summing to 16 min.", "BoltzTraP2, band interpolation and Boltzmann transport (28 atoms, 16 bands, 196 irreducible k-points): 5 s on 4 vCPUs (AMD EPYC).", "Together these used 4.3 vCPU-hours."]}}